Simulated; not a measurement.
{"formula": "SiSeS", "space_group": "Cmmm", "property": "point defect", "of": {"defect": "Al on Si's site"}, "method": {"name": "r²SCAN+rVV10 supercell at one k-point, searched from several starting structures in PBEsol, corrected for its size, and set against HSE06's band edges", "program": "VASP 6.6.1, with our DFT code for the band edges and the permittivity, and pydefect 0.10.1 for the correction", "known_error": "Twenty-four acceptors' levels were 0.26 eV from measured ones on average, and mostly too deep, and localised holes were up to 0.8 eV too deep; formation energies were 0.5 eV off for Schottky and Frenkel pairs, nearly all in halides, and a like calculation of neutral oxygen vacancies was 0.8 eV off."}, "notes": ["Charges from +1 to −1 were calculated, in a supercell of 48 atoms whose images lie 11.0 Å apart. There, at one mean-value k-point, away from Γ, VASP relaxed eight defect structures with PBEsol, and then, with r²SCAN+rVV10, the best at each charge that the defect held. A relaxation stops, often at its first step in the second functional, once it is predicted to gain under 4 meV more in the first or 8 meV in the second, and that gain is counted. One that runs out of steps may have up to 50 meV left. The size correction (after Kumagai and Oba) uses a static permittivity of 3.8 to 8.2 by axis.", "The remaining notes are on the crystal's structure and ground state.", "The gap in r²SCAN+rVV10 is typically 20 to 30% too narrow, by our tests."], "caution": "Some of these results are doubtful; see the notes after them.", "values": {"host_band_gap_eV": 3.04, "stable_charges": [0, -1], "further_charges_may_be_stable": true, "transition_levels": [{"charges": "0/-1", "above_valence_band_eV": 1.09, "below_conduction_band_eV": 1.95, "kind": "hole localised at the defect"}], "formation_energy_with_fermi_level_at_valence_band_top_eV": {"0": 0.73, "-1": 1.82}, "formation_energy_with_fermi_level_in_mid_gap_eV": 0.3, "growth_for_these_energies": {"favours_the_defect": "most", "chemical_potentials_from_elements_at_0_K_eV": {"Al": -2.59, "Si": -1.51}, "in_equilibrium_with": ["the phases into which the crystal would decompose, in its place", "elemental Se", "solid SiS₂ from the Materials Project", "solid SiSe₂ (structure by analogy)", "solid Al₂S₃ from the Materials Project"]}, "unpaired_electrons": {"0": 1, "-1": 0}}, "structure": {"cell": {"a": 9.968, "b": 8.499, "c": 3.508}, "sites": [["Si", "4g", 0.139, 0, 0], ["Se", "4h", 0.2869, 0, 0.5], ["S", "4i", 0, 0.1907, 0]], "relaxed_in": "r²SCAN+rVV10", "starting_structure": "a calculated one from the Alexandria database"}, "ground_state": {"method": "r²SCAN+rVV10", "program": "our DFT code", "energy_above_hull_meV_per_atom": 16, "magnetic_order": "none"}, "notes_on_the_results": {"notes": ["Aligned by the mean electrostatic potential, HSE06's valence-band top lies 0.42 eV below r²SCAN+rVV10's, and its conduction-band bottom 0.21 eV above r²SCAN+rVV10's, whose gap is 2.41 eV with the supercell's settings. Unless it is said below, a deep level stays put while those edges move, so its depth changes by that edge's shift.", "At the level (0/−1) the hole is localised on a single S (one with 1 Al and 1 Si neighbours). Its energy is taken from the orbital that it empties, in the distorted cell with that orbital filled, since r²SCAN would spread it out, and moves with the valence-band top from r²SCAN to HSE06. In our tests holes that spread this far over their neighbours came out 0.2 to 0.3 eV too deep in a cell of the usual size. It isn't known whether the defect can turn positive, since no starting structure put a second hole into the first one's distortion.", "At a charge of −1, it has 2 S at 2.25 Å and 2 Se at 2.39 Å, where Si had 2 S at 2.13 Å and 2 Se at 2.29 Å. At a charge of 0 the defect has the localised hole. 44% of its orbital is on one S, with 37% in all on three more S nearby. The first S's bond to Si, of 2.10 Å, lengthens by 0.06 Å, and its bond to Al, of 2.25 Å, lengthens by 0.06 Å. Farther out, two S at 3.52 Å move most, by 0.18 Å inwards.", "These energies put the crystal 16 meV per atom above its competing phases of other formulas, which is within the functional's error, so it is taken as level with them, which narrows the chemical potentials' range or fixes them.", "The following capture's numbers are only for information, and aren't settled, since the carrier is loosely trapped, and in GaN such a one's emission came out 0.8 eV too low. At a charge of 0 the defect can capture an electron from the conduction-band bottom, which frees 1.95 eV. The atoms then move, by 2.2 amu^½ Å in mass-weighted distance, and give 0.27 eV to phonons, so the emission peaks at 1.68 eV. Of that relaxation, 0.06 eV is the correction for the cell's size, mostly for the ions' polarisation beyond it. The motion and its forces are only those within the cell. By the forces that set off that motion, the phonons' mean energy is 49 meV, and so the Huang–Rhys factor is 5.5. That makes the band 0.27 eV wide at half its height in the cold, and 0.31 eV at 300 K. The two states' parabolas cross 2.6 eV up, which is the classical barrier to capture without light. Any error in HSE06's gap passes into these energies.", "With the Fermi level less than 1.22 eV below the conduction-band bottom its energy is below zero, so it would form until it had pushed the Fermi level back.", "Only the nearest neighbours are listed, so longer bonds may be left out. HSE06 often makes so wide a gap too narrow, by a few tenths of an eV or, in the widest, by over 2 eV, so levels may lie further from one edge or both than is given, and one just inside the true gap may be missed. The edges' error also passes into the formation energies of charged states, and of those with a shallow or localised carrier."]}, "run_times": {"this_property": ["Our DFT code, r²SCAN single point, 2 runs (6 atoms): 6 s (64 k-points) and 10 s (288 k-points) on 4 vCPUs (AMD EPYC).", "Our DFT code, r²SCAN single point with band energies, 2 runs (6 atoms, 64 k-points): 6 s (bands at 11 k-points) and 10 s (bands at 95 k-points) on 4 vCPUs (AMD EPYC).", "Our DFT code, HSE06 single point with band energies (6 atoms, 64 k-points, bands at 2 k-points): 22 s on 16 vCPUs (Intel Xeon).", "Our DFT code, r²SCAN single point with band energies (6 atoms, 128 k-points, bands at 4 k-points): 6 s on 4 vCPUs (Intel Xeon).", "Our DFT code, r²SCAN DFPT Γ-point phonons, permittivity and Born charges with their ground state (6 atoms, 96 k-points, 324-point k-mesh for the density and further k-points of its own for the field's response): 41 s on 16 vCPUs (Intel Xeon).", "pydefect, finite-size charge corrections, 17 runs: 2 to 3 s each on 4 vCPUs (AMD EPYC), summing to 40 s.", "Its runs, timed or not, include those on the perfect crystal, and any on an element, but not those behind its hull of competing phases."]}}